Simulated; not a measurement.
{"formula": "Ba2Au3Sn4Ge", "space_group": "P-4m2", "property": "relaxed structure and formation energy", "method": {"name": "r²SCAN", "program": "dft", "known_error": "On alloys and other crystals with few anions or none in our tests, it missed measured formation enthalpies by 0.05 eV per atom and volumes by 1.5% on average. Its competing phases and elements may have used any of our builds. Put on one zero, their energies agreed within 0.13 meV per atom in nine of ten, but about one magnetic run in fifty ended in another state."}, "notes": ["A learned potential took the relaxation's first steps, and DFT finished it. No distortion of lower symmetry was looked for, except any that an order of spins or orbitals brings, so the crystal may be unstable against one.", "The values with spin–orbit coupling rest on a further run, with no atom moved. All the others leave it out.", "The hull is built from a list of measured and predicted phases of these elements, in the same method. Most of those were relaxed by a learned potential and then loosely by DFT, which in a few left the potential's cell as it was.", "In our tests the cohesive energies of 22 transition metals missed by 0.4 eV per atom on average, and a compound carries its elements' errors in proportion.", "The states at the Fermi level are averaged over about 0.1 eV.", "A label such as Au1 counts that element's sites, in the structure's order.", "The formation energy is relative to bcc Ba, fcc Au, grey Sn and diamond Ge.", "Our list of phases has no other structure of this formula, so none was compared.", "r²SCAN puts grey tin, the reference for Sn, about 0.1 eV per atom too far below white tin, the metal (against the real difference in Mehl et al., arXiv:2010.07168). So a metal's formation energy can be about 0.1 eV too high for each Sn atom, as our fit to measured intermetallics also finds, with a wide scatter. That changes its energy above the hull only where elemental Sn is a competing phase."], "structure": {"cell": {"a": 4.884, "c": 11.114}, "sites": [["Ba", "2g", 0, 0.5, 0.2437], ["Au", "1a", 0, 0, 0], ["Au", "2g", 0, 0.5, 0.6282], ["Sn", "1c", 0.5, 0.5, 0.5], ["Sn", "1d", 0, 0, 0.5], ["Sn", "2g", 0, 0.5, 0.8742], ["Ge", "1b", 0.5, 0.5, 0]], "relaxed_in": "r²SCAN", "before_relaxation": {"source": "a calculated one from the Alexandria database", "space_group": "P-4m2", "cell": {"a": 4.863, "c": 11.494}, "sites": [["Ba", "2g", 0, 0.5, 0.2447], ["Au", "1a", 0, 0, 0], ["Au", "2g", 0, 0.5, 0.6317], ["Sn", "1c", 0.5, 0.5, 0.5], ["Sn", "1d", 0, 0, 0.5], ["Sn", "2g", 0, 0.5, 0.8713], ["Ge", "1b", 0.5, 0.5, 0]]}}, "values": {"formation_energy_eV_per_atom": -0.579, "energy_above_hull_meV_per_atom": 13, "cohesive_energy_eV_per_atom": 3.71, "band_gap_eV": 0.0, "states_at_fermi_level_per_eV_per_atom": 0.44, "unenhanced_sommerfeld_coefficient_mJ_per_K2_per_mol_of_atoms": 1.05, "density_g_per_cm3": 8.85, "volume_Å3_per_atom": 26.51, "magnetic_order": "none", "formation_energy_with_spin_orbit_eV_per_atom": -0.588, "band_gap_with_spin_orbit_eV": 0.0, "states_at_fermi_level_with_spin_orbit_per_eV_per_atom": 0.42, "dimensions_of_bonding": 3, "is_polar": false, "nearest_neighbours_Å": {"Au–Sn": 2.73, "Sn–Ge": 2.81, "Ba–Au": 3.65}, "neighbours": {"Ba": "6 Au (2 at 3.65 and 4 at 3.74 Å), 2 Ge at 3.65 Å and 8 Sn (4 at 3.69 and 4 at 3.75 Å) [1 more Sn at 4.11 Å]", "Au1": "4 Sn at 2.81 Å, 4 Ge at 3.45 Å and 4 Ba at 3.65 Å", "Au2": "5 Sn (1 at 2.73 and 4 at 2.83 Å) and 4 Ba at 3.74 Å", "Sn1 and Sn2": "4 Au at 2.83 Å, 4 Sn at 3.45 Å and 4 Ba at 3.75 Å [distorted cuboctahedron]", "Sn3": "3 Au (1 at 2.73 and 2 at 2.81 Å), 2 Ge at 2.81 Å and 4 Ba at 3.69 Å [1 more Ba at 4.11 Å]", "Ge": "4 Sn at 2.81 Å, 4 Au at 3.45 Å and 4 Ba at 3.65 Å"}, "lowest_mixture_of_other_formulas": [{"formula": "BaAu2Sn2", "space_group": "P4/nmm", "share_of_atoms": 0.525, "formation_energy_eV_per_atom": -0.641}, {"formula": "BaAuSn3", "space_group": "I4mm", "share_of_atoms": 0.2, "formation_energy_eV_per_atom": -0.558, "structure_is_from": "the Materials Project"}, {"formula": "BaAuSn2", "space_group": "Cmcm", "share_of_atoms": 0.14, "formation_energy_eV_per_atom": -0.675, "structure_is_by_analogy": true}, {"formula": "Ba4Au3Ge20", "space_group": "Pm-3n", "share_of_atoms": 0.135, "formation_energy_eV_per_atom": -0.365, "structure_is_from": "the Materials Project"}], "energy_above_that_mixture_meV_per_atom": 13}, "notes_on_the_results": {"notes": ["No lower state came from starting with parallel spins."]}, "run_times": {"relaxation_and_ground_state": ["The learned potential PET-MAD, first guess at the structure, which DFT may not use (10 atoms): 16 s on 4 vCPUs (AMD EPYC).", "r²SCAN single point, 5 runs (10 atoms): from 10 s (128 k-points, light settings) to 24 s (128 k-points, spin-polarised, light settings) on 4 vCPUs (AMD EPYC), summing to 85 s.", "r²SCAN relaxation, 2 runs (10 atoms, 5 steps): 13 s (144 k-points) and 14 s (300 k-points) on 16 vCPUs (AMD EPYC).", "r²SCAN single point with band energies (10 atoms, 192 k-points, bands at 104 k-points): 15 s on 16 vCPUs (AMD EPYC).", "r²SCAN single point with density of states (10 atoms, 72 k-points, 576-point k-mesh for the density of states): 25 s on 4 vCPUs (AMD EPYC).", "r²SCAN+SOC single point with density of states (10 atoms, 72 k-points, 576-point k-mesh for the density of states): 31 s on 16 vCPUs (AMD EPYC).", "Together these used 28 vCPU-minutes."]}}